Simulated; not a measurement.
{"formula": "IrPS", "space_group": "P2_13", "property": "point defect", "of": {"defect": "interstitial H"}, "method": {"name": "DD-RSH-CAM supercell at one k-point, with the atoms held where r²SCAN left them after a search in PBEsol, and corrected for its size", "program": "VASP 6.6.1, with our DFT code for the band gap and the permittivities, and pydefect 0.10.1 for the correction", "known_error": "Hydrogen's levels were 0.13 eV from measured ones on average in eight semiconductors."}, "notes": ["Only its likeliest places were calculated, so a lower one may have been missed. Only the nearest neighbours are listed, so longer bonds may be left out.", "The remaining notes are on the crystal's structure and ground state.", "The gap in r²SCAN is typically 20 to 30% too narrow, by our tests."], "structure": {"cell": {"a": 5.667}, "sites": [["Ir", "4a", 0.2562, 0.2562, 0.2562], ["P", "4a", 0.8616, 0.8616, 0.8616], ["S", "4a", 0.64, 0.64, 0.64]], "relaxed_in": "r²SCAN", "starting_structure": "a calculated one from the Materials Project"}, "values": {"host_band_gap_eV": 2.52, "stable_charges": [1, -1], "transition_levels": [{"charges": "+1/-1", "above_valence_band_eV": 1.73, "below_conduction_band_eV": 0.79}]}, "ground_state": {"method": "r²SCAN", "program": "our DFT code", "energy_above_hull_meV_per_atom": 14, "magnetic_order": "none"}, "notes_on_the_results": {"notes": ["Charges from +1 to −1 were calculated, in a supercell of 48 atoms whose images lie 9.8 Å apart. There, at one mean-value k-point, away from Γ, VASP relaxed 13 defect structures with PBEsol, and then, with r²SCAN, the best at each charge that the defect held. A relaxation stops, often at its first step in the second functional, once it is predicted to gain under 4 meV more in the first or 8 meV in the second, and that gain is counted. One that runs out of steps may have up to 50 meV left. The size correction (after Kumagai and Oba) uses a static permittivity of 15.6.", "VASP then ran DD-RSH-CAM on three of the defect's structures and on the perfect cell, with the atoms held. Those are the states that were stable in r²SCAN or might become so, and the hybrid hasn't tested any other charge. The valence-band top is the perfect cell's highest level, moved by r²SCAN's step from its k-point to the true top, and the gap of 2.5 eV is DD-RSH-CAM's by our DFT code. These values leave out spin–orbit coupling, which narrows the ground state's gap by 0.06 eV. DD-RSH-CAM's share of exact exchange falls from 100% at short range to 8% at long range, which is the inverse of the crystal's electronic permittivity, and is half way between at 0.3 Å. Where a band edge is made of d levels whose shell isn't full, DD-RSH-CAM's gap can be far too wide: by 1 to 3 eV in the monoxides from MnO to NiO (Liu et al., 2020, J. Phys.: Condens. Matter 32, 015502). In our tests it is 0.7 eV too wide in TiO₂, whose shell is empty, and in LiCoO₂, whose cobalt has no moment, it is 6.5 eV where HSE06 gives 4.2.", "As the Fermi level rises through the gap, the defect's charge goes from +1 to −1. (+1/−1) lies 1.73 eV above the valence-band top and 0.79 eV below the conduction-band bottom. It takes more than one electron at once (negative U), and there the charge 0 lies 0.64 eV higher.", "Counting from the valence-band top, the study from r²SCAN's energies, in HSE06's gap of 2.7 eV, has (+1/−1) at 1.85 eV. That puts (+1/−1) 0.86 eV below HSE06's conduction-band bottom.", "At a charge of +1, it has 1 Ir at 1.55 Å. At a charge of −1, it has 1 P at 1.41 Å.", "The remaining notes are on the crystal's structure and ground state.", "The crystal lies 14 meV per atom above another structure of this formula, one built by analogy with a form of IrSbS, in space group Pca2_1."]}, "run_times": {"this_property": ["Our DFT code, r²SCAN DFPT permittivity and Born charges with their ground state (12 atoms, 5×5×5 k-mesh, further k-points of its own for the field's response): 12 s on 16 vCPUs (AMD EPYC).", "Our DFT code, RPA@r²SCAN dielectric matrix at one q-point with its ground state (12 atoms, 4 k-points, 759 empty bands, 150 eV screening cutoff): 11 s on 16 vCPUs (Intel Xeon).", "Our DFT code, DD-RSH-CAM single point (12 atoms, 54 k-points): 27 s on 16 vCPUs (Intel Xeon).", "Our DFT code, DD-RSH-CAM's screened stand-in single point with band energies (12 atoms, 54 k-points, bands at 5 k-points): 51 s on 16 vCPUs (AMD EPYC).", "Our DFT code, r²SCAN single point (12 atoms, 54 k-points): 9 s on 4 vCPUs (Intel Xeon).", "Our DFT code, HSE06 single point with band energies (12 atoms, 54 k-points, bands at 5 k-points): 49 s on 16 vCPUs (AMD EPYC).", "Our DFT code, r²SCAN single point with band energies (12 atoms, 5×5×5 k-mesh, bands at 4 k-points): 8 s on 4 vCPUs (Intel Xeon).", "Our DFT code, r²SCAN DFPT Γ-point phonons, permittivity and Born charges with their ground state (12 atoms, 5×5×5 k-mesh, further k-points of its own for the field's response): 25 s on 16 vCPUs (AMD EPYC).", "pydefect, finite-size charge corrections, 15 runs: 1 to 3 s each on 4 vCPUs, summing to 30 s.", "Its runs, timed or not, include those on the perfect crystal, and the semilocal search for the defect's structures."]}}